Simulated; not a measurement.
{"film": "hydrogenated amorphous silicon carbide (SiC:H) with 42% H", "gas": "HBr", "bond": "Si–C", "reaction": "Si–C + HBr → Si–Br + H–C", "method": "Plane-wave PAW DFT in VASP 6.6.1, at Γ, in fixed periodic cells with one molecule and no spin. The learned potential PET-MAD, with D3(BJ), proposed paths from each bond's roomiest sides, chose the bonds that DFT repeats, and chose the optimiser's steps. r²SCAN+rVV10 converged every minimum and saddle on its own forces at 400 eV, and relaxed down both sides of each saddle. Vibrations, and the energies that an outcome or a doubt quotes, are also at those settings. The other energies are single points at those structures, at 600 eV and with harder PAW datasets for most non-metals, in r²SCAN+rVV10, r²SCAN, rev-vdW-DF2 and PBE0-D3(BJ), of which the last three may prefer other structures. The top and the products were also tried as a triplet and with opposed spins, in r²SCAN+rVV10.", "cells": "The film is modelled by 5 periodic cells, with no surface, which were chosen from 12 for a low energy and a wide gap. Each was built from chosen groups, with no dangling bond, by Wooten, Winer and Weaire's bond switching on our own rough springs, at a chosen 1.95 g/cm³, so its chemistry is assumed, and a deposited film has more defects. The learned potential PET-MAD-S 1.6 then relaxed each, with or without a brief anneal, and kept whichever of 70 or more local disturbances lowered it, and r²SCAN+rVV10 relaxed it to zero stress. This record uses 3 of them, with their atoms relaxed again in VASP.", "atoms_in_a_cell": {"Si": 40, "C": 44, "H": 60}, "check_against_measurements": "These reactions missed our check against the literature, which is thin, and covers only H₂O and H₂ at Si–O, Ge–O, Si–Si and Si–N. With zero-point energies, r²SCAN+rVV10's lowest energies of reaction were 0.5 to 1.6 eV under four measured enthalpies, in silica, a sodium silicate and amorphous silicon, with one sign right. That mean error of 1.1 eV, or 530% of their size, misses both our first mark of 35% and the looser 0.3 eV that replaced it. Looking afterwards, we found each measured value between our lowest and typical ones, so these quickly made cells' most strained bonds are probably weaker than those that such measurements see. Only two of three measured orders were right, as H₂ came out harder to free from silicon than from its nitride. Two barriers met their mark of 25% on average, which says little: H₂'s release from silicon was 36% too high, and SiO₂'s typical barrier for H₂O matched a value that a model only extrapolates from the growth of cracks.", "known_errors": "In 14 such reactions of small molecules, all four functionals put the top too low against CCSD(T), by 0.16 to 0.23 eV on average (12 to 18%). So their agreement doesn't bound the error, and a rate may be 10³ to 10⁴ times too high at 25 °C, though tunnelling would raise the true one. Their energies of reaction were 0.03 to 0.05 eV off (4 to 8%). At 26 bonds in films, none of them a sulphide or selenide, our second DFT code agreed in r²SCAN+rVV10 to about 0.01 eV (1 to 2%). So did a 2×2×2 mesh, but for In₂O₃ and silicon's Si–Si, where it was 0.05 to 0.08 eV higher (3 to 13%). The search can miss the molecule's lowest pose near a bond, which leaves a barrier too low. The rest is by the learned potential. In a cell twice as wide, tops moved by 0.05 eV on average (3%) and products by 0.08 eV (13%), mostly down. The choice of random bonds leaves a typical value unsure by about 0.2 eV (11% of a top, and 27% of an energy of reaction), and a lowest value depends on these cells' few most strained bonds. In eight cases of silicon's compounds with no metal, a search with twice the effort moved no lowest or median top or energy of reaction by over 0.07 eV (7% of their mean size).", "definitions": "The molecule H–Y splits across one of the film's bonds M–X, to give M–Y and X–H. Here M is Si, X is C, and Y is the molecule's Br. Energies over the free gas include the strain of making room in a cell of fixed volume, which a surface would spare, and which can outweigh the bonds' own energies in a dense film or for a large molecule. The molecule reacts alone, inside the film. A second molecule, a surface, a charge or a radical can lower the barrier greatly. Other reactions, as where H goes to an atom that isn't bonded to M, weren't searched, and may be easier or end lower. These products too may lie lower once they have moved further apart. The top is the path's highest saddle, and the barrier counts from the lowest minimum found before it, which is usually the intact molecule near the bond or bound to M. Its way through the film to that minimum isn't included, and may be the slower step. The potential also proposed other forms of the molecule and of the products near the path's two ends, and the ways between those and the path weren't followed. The energy of reaction is that of the products' lowest form found. Where the film relaxed lower once the gas was taken away, energies count from that. Rates are for one bond, by harmonic transition-state theory, with no tunnelling or back reaction. Only the molecule, M, X and X's own H vibrate, none more softly than 60 cm⁻¹. A prefactor goes with the barrier as given, and so holds the zero-point term. The rate at 1 bar is the rate once there times the chance that a molecule is there, in equilibrium with an ideal gas, and free energies have each gas at 1 bar. The film needn't last at these temperatures.", "search": "The cells have 396 such bonds. The potential searched 24 at random, and 24 more whose tops or products were their cell's lowest in a quicker look at the rest. At the random ones it found a saddle at 9, no path at 7, products that didn't last at 4, other bonds reacting too or instead at 3 and the molecule splitting at another bond first at 1. Those counts aren't DFT's. At each bond with a barrier the potential then tried eight more poses of the intact molecule, and any in which the film had moved far or settled was passed over. DFT relaxed the lowest if it looked likely to add at least 0.08 eV and a tenth to the barrier, beyond any lasting change of the film at the path's start. ", "summary_eV": {"the lowest top over the free gas": {"r²SCAN+rVV10": 0.48, "r²SCAN": 0.85, "rev-vdW-DF2": 0.48, "PBE0-D3(BJ)": 0.37}, "the barrier at the bond with the lowest top": {"r²SCAN+rVV10": 0.52, "r²SCAN": 0.51, "rev-vdW-DF2": 0.49, "PBE0-D3(BJ)": 0.55, "note": "It counts from a minimum at which the reaction has already begun."}, "the lowest energy of reaction": {"r²SCAN+rVV10": -1.53, "r²SCAN": -1.14, "rev-vdW-DF2": -1.42, "PBE0-D3(BJ)": -1.64}, "a typical top over the free gas": {"r²SCAN+rVV10": 2.53, "r²SCAN": 2.9, "rev-vdW-DF2": 2.44, "PBE0-D3(BJ)": 2.33, "note": "It's over 3 bonds. The potential found a path of this reaction's own at only 9 of 24 random bonds. A doubt at one of them: The path's stretches weren't all joined by saddles' own descents, so it may have a further hump. A doubt at one of them: The path's stretches weren't all joined by saddles' own descents, so it may have a further hump. A doubt at one of them: The path's stretches weren't all joined by saddles' own descents, so it may have a further hump."}, "a typical barrier": {"r²SCAN+rVV10": 1.5, "r²SCAN": 1.51, "rev-vdW-DF2": 1.41, "PBE0-D3(BJ)": 1.49, "note": "It's over 3 bonds. The potential found a path of this reaction's own at only 9 of 24 random bonds. A doubt at one of them: The path's stretches weren't all joined by saddles' own descents, so it may have a further hump. A doubt at one of them: The path's stretches weren't all joined by saddles' own descents, so it may have a further hump. A doubt at one of them: The path's stretches weren't all joined by saddles' own descents, so it may have a further hump."}, "a typical energy of reaction": {"r²SCAN+rVV10": 1.31, "r²SCAN": 1.66, "rev-vdW-DF2": 1.29, "PBE0-D3(BJ)": 1.06, "note": "It's over 3 bonds. The potential found a path of this reaction's own at only 9 of 24 random bonds."}}, "methods_agree_on": {"the sign of the lowest energy of reaction": true, "the sign of a typical energy of reaction": true, "the order of the bonds' tops": true, "the order of their energies of reaction": true}, "bonds": [{"cell": 1, "atoms_M_and_X": [11, 46], "chosen_for": "a low top", "outcome": "The path has 2 saddles. The lowest minimum before its top is no longer the intact molecule. With the rest of the film held, the reacting atoms have no unstable vibration at the top, so their softest stands in for it, and any rate is rougher.", "over_the_free_gas_and_the_bare_film_eV": {"before the top": {"r²SCAN+rVV10": -0.05, "r²SCAN": 0.35, "rev-vdW-DF2": -0.01, "PBE0-D3(BJ)": -0.18}, "top": {"r²SCAN+rVV10": 0.48, "r²SCAN": 0.85, "rev-vdW-DF2": 0.48, "PBE0-D3(BJ)": 0.37}, "products": {"r²SCAN+rVV10": 0.27, "r²SCAN": 0.62, "rev-vdW-DF2": 0.32, "PBE0-D3(BJ)": 0.08}}, "barrier_eV": {"r²SCAN+rVV10": 0.52, "r²SCAN": 0.51, "rev-vdW-DF2": 0.49, "PBE0-D3(BJ)": 0.55}, "r²SCAN+rVV10": {"zero-point_energies_to_add_eV": {"before the top": 0.08, "top": 0.12, "products": 0.16}, "each_step's_start,_saddle_and_end_over_the_path's_start,_at_the_search's_settings,_eV": [[0.0, 0.06, -0.11], [-0.1, 0.43, 0.22]], "bare_film": {"M's_neighbours_Å": "C 1.85, C 1.86, C 1.89, C 1.90", "X's_neighbours_Å": "Si 1.88, Si 1.90, Si 1.91, Si 1.94", "angles_at_X_from_M_degrees": [84, 104, 136], "distances_Å": {"M–X": 1.9}, "Bader_charges": {"M": 2.78, "X": -2.71}, "gap_at_Γ_eV": {"r²SCAN+rVV10": 3.16, "PBE0-D3(BJ)": 4.57}}, "before the top": {"distances_Å": {"M–X": 2.05, "M–Y": 3.55, "Y–H": 2.17, "X–H": 1.17}, "Bader_charges": {"M": 2.77, "X": -2.33, "Y": -0.67, "H": 0.19}, "gap_at_Γ_eV": {"r²SCAN+rVV10": 3.09, "PBE0-D3(BJ)": 4.49}}, "top": {"distances_Å": {"M–X": 2.76, "M–Y": 2.98, "Y–H": 2.33, "X–H": 1.11}, "Bader_charges": {"M": 2.63, "X": -2.07, "Y": -0.64, "H": -0.01}, "gap_at_Γ_eV": {"r²SCAN+rVV10": 2.26, "PBE0-D3(BJ)": 3.68}}, "products": {"distances_Å": {"M–X": 3.06, "M–Y": 2.39, "Y–H": 2.32, "X–H": 1.09}, "Bader_charges": {"M": 2.66, "X": -2.09, "Y": -0.65, "H": 0.0}, "Y's_neighbours_Å": "Si 2.39", "gap_at_Γ_eV": {"r²SCAN+rVV10": 3.05, "PBE0-D3(BJ)": 4.49}}, "atoms_about_M_at_the_top_Å": "Si(M) 0.00 0.00 0.00; C 1.01 -1.25 -0.88; C 0.03 1.80 -0.40; C -0.19 -0.54 1.76; H(H) -2.10 0.21 -0.29; H -0.77 1.99 -1.11; H 0.96 2.01 -0.95; H 1.83 -1.58 -0.23; H 0.62 -1.24 2.00; H 1.43 -0.82 -1.78; H 0.42 -2.13 -1.15; C(X) -2.69 -0.05 0.62; Si -1.91 -1.42 1.63; H 2.02 1.79 1.25; Br(Y) -1.53 0.14 -2.55; H -2.67 2.42 -0.67; Si -2.92 1.59 1.58; H -2.81 -1.52 -1.88; H -0.85 -2.29 -2.92; H 0.39 1.92 -3.55; Si -4.24 -0.72 -0.23; C -3.40 2.67 0.11; C -2.82 -1.39 3.29; H -0.17 0.65 -4.63; C -5.39 -1.02 1.33; H -2.36 1.71 -4.91", "rates": {"25 °C": {"log10_prefactor_per_s": 11.7, "log10_rate_once_there_per_s": 2.8, "log10_rate_at_1_bar_per_s": -5.3, "its_range_over_the_methods": [-11.7, -3.5], "free_energy_of_reaction_eV": 0.89}, "400 °C": {"log10_prefactor_per_s": 12.1, "log10_rate_once_there_per_s": 8.1, "log10_rate_at_1_bar_per_s": 0.2, "its_range_over_the_methods": [-2.7, 1.0], "free_energy_of_reaction_eV": 1.51}, "900 °C": {"log10_prefactor_per_s": 12.2, "log10_rate_once_there_per_s": 9.9, "log10_rate_at_1_bar_per_s": 2.1, "its_range_over_the_methods": [0.5, 2.6], "free_energy_of_reaction_eV": 2.3}}}}, {"cell": 1, "atoms_M_and_X": [11, 68], "chosen_for": "low products", "outcome": "The path has one saddle.", "over_the_free_gas_and_the_bare_film_eV": {"before the top": {"r²SCAN+rVV10": 0.28, "r²SCAN": 0.63, "rev-vdW-DF2": 0.33, "PBE0-D3(BJ)": 0.13}, "top": {"r²SCAN+rVV10": 1.61, "r²SCAN": 1.98, "rev-vdW-DF2": 1.59, "PBE0-D3(BJ)": 1.5}, "products": {"r²SCAN+rVV10": -1.53, "r²SCAN": -1.14, "rev-vdW-DF2": -1.42, "PBE0-D3(BJ)": -1.64}}, "barrier_eV": {"r²SCAN+rVV10": 1.32, "r²SCAN": 1.34, "rev-vdW-DF2": 1.26, "PBE0-D3(BJ)": 1.37}, "r²SCAN+rVV10": {"zero-point_energies_to_add_eV": {"before the top": 0.05, "top": -0.04, "products": 0.16}, "top's_imaginary_wavenumber_with_the_rest_of_the_film_held_per_cm": 689, "bare_film": {"M's_neighbours_Å": "C 1.85, C 1.86, C 1.89, C 1.90", "X's_neighbours_Å": "H 1.09, Si 1.89, Si 1.92, Si 1.94", "angles_at_X_from_M_degrees": [84, 113, 116], "distances_Å": {"M–X": 1.89}, "Bader_charges": {"M": 2.78, "X": -2.03}, "gap_at_Γ_eV": {"r²SCAN+rVV10": 3.16, "PBE0-D3(BJ)": 4.57}}, "before the top": {"distances_Å": {"M–X": 1.89, "M–Y": 5.75, "Y–H": 1.43, "X–H": 5.65}, "Bader_charges": {"M": 2.78, "X": -2.01, "Y": -0.12, "H": 0.11}, "Y's_neighbours_Å": "H 1.43", "gap_at_Γ_eV": {"r²SCAN+rVV10": 3.13, "PBE0-D3(BJ)": 4.55}}, "top": {"distances_Å": {"M–X": 2.14, "M–Y": 3.19, "Y–H": 1.82, "X–H": 1.37}, "Bader_charges": {"M": 2.75, "X": -1.81, "Y": -0.55, "H": 0.21}, "gap_at_Γ_eV": {"r²SCAN+rVV10": 3.09, "PBE0-D3(BJ)": 4.51}}, "products": {"distances_Å": {"M–X": 3.48, "M–Y": 2.28, "Y–H": 2.54, "X–H": 1.09}, "Bader_charges": {"M": 2.71, "X": -1.4, "Y": -0.69, "H": 0.03}, "Y's_neighbours_Å": "Si 2.28", "gap_at_Γ_eV": {"r²SCAN+rVV10": 3.21, "PBE0-D3(BJ)": 4.62}}, "atoms_about_M_at_the_top_Å": "Si(M) 0.00 0.00 0.00; C 0.00 -0.57 -1.76; C 0.77 1.66 -0.24; C -1.65 -0.28 0.77; H(H) 1.42 -1.15 0.70; C(X) 0.73 -0.83 1.83; H 0.21 2.12 -1.06; H -0.80 0.00 -2.25; H 1.78 1.46 -0.64; H 0.95 -0.33 -2.23; H -0.17 -1.63 -1.88; Si -0.98 -1.73 1.81; H -1.72 2.23 -0.45; Si -1.97 1.33 1.77; H 1.57 -1.45 2.20; Br(Y) 2.32 -2.11 -0.56; Si 0.60 0.57 3.26; H -0.10 -3.60 0.43; H 4.06 -0.30 0.57; H 2.46 -2.00 -3.06; H 2.49 -3.62 1.32; H 1.13 -4.83 -0.85; H 4.91 -1.56 -1.31; H 4.51 -2.76 0.72", "rates": {"25 °C": {"log10_prefactor_per_s": 14.0, "log10_rate_once_there_per_s": -8.4, "log10_rate_at_1_bar_per_s": -21.3, "its_range_over_the_methods": [-27.6, -19.5], "free_energy_of_reaction_eV": -0.91}, "400 °C": {"log10_prefactor_per_s": 13.2, "log10_rate_once_there_per_s": 3.3, "log10_rate_at_1_bar_per_s": -6.4, "its_range_over_the_methods": [-9.2, -5.6], "free_energy_of_reaction_eV": -0.32}, "900 °C": {"log10_prefactor_per_s": 13.0, "log10_rate_once_there_per_s": 7.3, "log10_rate_at_1_bar_per_s": -1.2, "its_range_over_the_methods": [-2.7, -0.7], "free_energy_of_reaction_eV": 0.45}}}}, {"cell": 1, "atoms_M_and_X": [31, 74], "chosen_for": "being typical", "outcome": "The path has one saddle. The barrier counts from another minimum of the molecule's, which lies 1.37 eV under the path's start. That minimum was found close by in another search, which may not be among these runs.", "over_the_free_gas_and_the_bare_film_eV": {"before the top": {"r²SCAN+rVV10": 0.28, "r²SCAN": 0.63, "rev-vdW-DF2": 0.33, "PBE0-D3(BJ)": 0.13}, "top": {"r²SCAN+rVV10": 2.13, "r²SCAN": 2.51, "rev-vdW-DF2": 2.05, "PBE0-D3(BJ)": 1.99}, "products": {"r²SCAN+rVV10": 0.28, "r²SCAN": 0.62, "rev-vdW-DF2": 0.31, "PBE0-D3(BJ)": 0.1}}, "barrier_eV": {"r²SCAN+rVV10": 1.85, "r²SCAN": 1.88, "rev-vdW-DF2": 1.72, "PBE0-D3(BJ)": 1.86}, "r²SCAN+rVV10": {"zero-point_energies_to_add_eV": {"before the top": 0.06, "top": -0.02, "products": 0.16}, "top's_imaginary_wavenumber_with_the_rest_of_the_film_held_per_cm": 329, "bare_film": {"M's_neighbours_Å": "C 1.88, C 1.91, C 1.96, Si 2.41", "X's_neighbours_Å": "H 1.08, H 1.10, Si 1.88, Si 1.89", "angles_at_X_from_M_degrees": [101, 113, 116], "distances_Å": {"M–X": 1.88}, "Bader_charges": {"M": 2.09, "X": -1.44}, "gap_at_Γ_eV": {"r²SCAN+rVV10": 3.16, "PBE0-D3(BJ)": 4.57}}, "before the top": {"distances_Å": {"M–X": 1.88, "M–Y": 6.1, "Y–H": 1.43, "X–H": 5.2}, "Bader_charges": {"M": 2.08, "X": -1.45, "Y": -0.12, "H": 0.11}, "Y's_neighbours_Å": "H 1.43", "gap_at_Γ_eV": {"r²SCAN+rVV10": 3.13, "PBE0-D3(BJ)": 4.55}}, "top": {"distances_Å": {"M–X": 1.98, "M–Y": 3.61, "Y–H": 1.68, "X–H": 1.37}, "Bader_charges": {"M": 1.93, "X": -1.35, "Y": -0.48, "H": 0.3}, "other_bonds_changed": {"made": {"Si–Br(Y)": 1}}, "gap_at_Γ_eV": {"r²SCAN+rVV10": 3.0, "PBE0-D3(BJ)": 4.43}}, "products": {"distances_Å": {"M–X": 4.07, "M–Y": 2.3, "Y–H": 2.58, "X–H": 1.08}, "Bader_charges": {"M": 1.79, "X": -0.72, "Y": -0.66, "H": 0.04}, "Y's_neighbours_Å": "Si 2.30", "gap_at_Γ_eV": {"r²SCAN+rVV10": 3.12, "PBE0-D3(BJ)": 4.54}}, "atoms_about_M_at_the_top_Å": "Si(M) 0.00 0.00 0.00; C 0.97 0.15 1.62; C -0.56 -1.84 -0.34; C(X) -1.69 0.99 -0.34; H(H) -1.81 0.84 1.02; Si 1.39 1.59 -1.14; H 0.98 -0.79 2.16; H 1.52 -1.10 -1.76; H -2.65 0.48 -0.44; H -1.90 2.03 -0.04; Si -1.26 1.61 -2.12; Si 0.75 -2.34 -1.68; Si 0.39 1.43 2.82; C 0.08 2.84 -1.65; H -3.25 -1.00 -0.35; C 0.08 3.01 1.70; Br(Y) -2.21 1.10 2.63; H -2.60 -1.84 1.76; H -0.11 0.57 3.95; C -2.90 2.23 -2.77; H -4.33 1.04 1.48; H -3.55 2.64 -1.99; H -3.63 -0.43 4.18; H -4.06 2.98 3.29", "rates": {"25 °C": {"log10_prefactor_per_s": 13.6, "log10_rate_once_there_per_s": -17.7, "log10_rate_at_1_bar_per_s": -30.7, "its_range_over_the_methods": [-37.1, -28.3], "free_energy_of_reaction_eV": 0.88}, "400 °C": {"log10_prefactor_per_s": 13.0, "log10_rate_once_there_per_s": -0.9, "log10_rate_at_1_bar_per_s": -10.7, "its_range_over_the_methods": [-13.5, -9.6], "free_energy_of_reaction_eV": 1.44}, "900 °C": {"log10_prefactor_per_s": 12.8, "log10_rate_once_there_per_s": 4.8, "log10_rate_at_1_bar_per_s": -3.7, "its_range_over_the_methods": [-5.3, -3.1], "free_energy_of_reaction_eV": 2.16}}}, "doubts": ["Some of these results are doubtful; see the notes after them."], "notes_on_the_results": {"doubts": ["The path's stretches weren't all joined by saddles' own descents, so it may have a further hump."]}}, {"cell": 2, "atoms_M_and_X": [4, 77], "chosen_for": "being typical", "outcome": "The path has 2 saddles.", "over_the_free_gas_and_the_bare_film_eV": {"before the top": {"r²SCAN+rVV10": 3.13, "r²SCAN": 3.49, "rev-vdW-DF2": 3.03, "PBE0-D3(BJ)": 2.74}, "top": {"r²SCAN+rVV10": 3.44, "r²SCAN": 3.8, "rev-vdW-DF2": 3.32, "PBE0-D3(BJ)": 3.09}, "products": {"r²SCAN+rVV10": 2.25, "r²SCAN": 2.62, "rev-vdW-DF2": 2.2, "PBE0-D3(BJ)": 1.88}}, "barrier_eV": {"r²SCAN+rVV10": 0.31, "r²SCAN": 0.31, "rev-vdW-DF2": 0.29, "PBE0-D3(BJ)": 0.35}, "r²SCAN+rVV10": {"zero-point_energies_to_add_eV": {"before the top": 0.09, "top": 0.02, "products": 0.2}, "top's_imaginary_wavenumber_with_the_rest_of_the_film_held_per_cm": 123, "each_step's_start,_saddle_and_end_over_the_path's_start,_at_the_search's_settings,_eV": [[0.0, 0.3, -0.42], [-0.42, 0.15, -0.87]], "bare_film": {"M's_neighbours_Å": "C 1.89, C 1.92, C 1.93, C 2.03", "X's_neighbours_Å": "H 1.10, H 1.10, Si 1.89, Si 1.92", "angles_at_X_from_M_degrees": [103, 109, 120], "distances_Å": {"M–X": 1.92}, "Bader_charges": {"M": 2.67, "X": -1.38}, "gap_at_Γ_eV": {"r²SCAN+rVV10": 3.07, "PBE0-D3(BJ)": 4.47}}, "before the top": {"distances_Å": {"M–X": 1.96, "M–Y": 3.57, "Y–H": 1.44, "X–H": 1.86}, "Bader_charges": {"M": 2.63, "X": -1.36, "Y": -0.16, "H": 0.11}, "Y's_neighbours_Å": "H 1.44", "gap_at_Γ_eV": {"r²SCAN+rVV10": 3.06, "PBE0-D3(BJ)": 4.46}}, "top": {"distances_Å": {"M–X": 2.14, "M–Y": 3.45, "Y–H": 1.84, "X–H": 1.21}, "Bader_charges": {"M": 2.61, "X": -1.26, "Y": -0.54, "H": 0.25}, "other_bonds_changed": {"made": {"Si–Br(Y)": 1}}, "gap_at_Γ_eV": {"r²SCAN+rVV10": 2.99, "PBE0-D3(BJ)": 4.4}}, "products": {"distances_Å": {"M–X": 3.61, "M–Y": 2.33, "Y–H": 2.6, "X–H": 1.08}, "Bader_charges": {"M": 2.59, "X": -0.66, "Y": -0.64, "H": 0.0}, "Y's_neighbours_Å": "Si 2.33", "gap_at_Γ_eV": {"r²SCAN+rVV10": 2.7, "PBE0-D3(BJ)": 4.09}}, "atoms_about_M_at_the_top_Å": "Si(M) 0.00 0.00 0.00; C 1.00 1.50 -0.48; C 1.07 -1.32 0.89; C -1.05 -0.69 -1.51; H(H) -0.55 1.24 1.60; C(X) -1.48 0.47 1.47; H -1.87 -0.44 0.97; H -2.25 1.21 1.23; Si 0.76 -2.80 -0.27; H -2.23 2.26 -0.36; H -2.72 -1.62 0.89; Si 2.58 2.10 0.45; Br(Y) 0.40 2.76 2.04; H 0.90 0.74 3.31; Si -1.42 -0.18 3.28; C -1.07 -2.10 2.91; H 2.63 0.92 2.63; C 0.12 0.72 4.07; H -1.93 2.93 2.67; H -0.61 4.35 0.46; H 2.71 3.52 0.87; C -2.02 2.92 3.76; Si -0.43 2.45 4.64; H 1.58 4.62 2.50; Si 0.96 5.08 3.75", "rates": {"25 °C": {"log10_prefactor_per_s": 13.9, "log10_rate_once_there_per_s": 8.7, "log10_rate_at_1_bar_per_s": -53.7, "its_range_over_the_methods": [-59.8, -47.9], "free_energy_of_reaction_eV": 2.92}, "400 °C": {"log10_prefactor_per_s": 13.4, "log10_rate_once_there_per_s": 11.1, "log10_rate_at_1_bar_per_s": -21.1, "its_range_over_the_methods": [-23.9, -18.6], "free_energy_of_reaction_eV": 3.55}, "900 °C": {"log10_prefactor_per_s": 13.3, "log10_rate_once_there_per_s": 12.0, "log10_rate_at_1_bar_per_s": -10.0, "its_range_over_the_methods": [-11.5, -8.5], "free_energy_of_reaction_eV": 4.37}}}, "doubts": ["Some of these results are doubtful; see the notes after them."], "notes_on_the_results": {"doubts": ["The path's stretches weren't all joined by saddles' own descents, so it may have a further hump."]}}, {"cell": 3, "atoms_M_and_X": [10, 74], "chosen_for": "a low top", "outcome": "The path has one saddle.", "over_the_free_gas_and_the_bare_film_eV": {"before the top": {"r²SCAN+rVV10": -0.29, "r²SCAN": 0.04, "rev-vdW-DF2": -0.27, "PBE0-D3(BJ)": -0.36}, "top": {"r²SCAN+rVV10": 0.53, "r²SCAN": 0.89, "rev-vdW-DF2": 0.52, "PBE0-D3(BJ)": 0.52}, "products": {"r²SCAN+rVV10": -0.69, "r²SCAN": -0.36, "rev-vdW-DF2": -0.65, "PBE0-D3(BJ)": -0.76}}, "barrier_eV": {"r²SCAN+rVV10": 0.83, "r²SCAN": 0.84, "rev-vdW-DF2": 0.79, "PBE0-D3(BJ)": 0.87}, "r²SCAN+rVV10": {"zero-point_energies_to_add_eV": {"before the top": 0.04, "top": 0.0, "products": 0.15}, "top's_imaginary_wavenumber_with_the_rest_of_the_film_held_per_cm": 343, "bare_film": {"M's_neighbours_Å": "C 1.85, C 1.88, C 1.88, Si 2.40", "X's_neighbours_Å": "H 1.10, H 1.10, Si 1.88, Si 1.91", "angles_at_X_from_M_degrees": [111, 111, 112], "distances_Å": {"M–X": 1.88}, "Bader_charges": {"M": 2.12, "X": -1.38}, "gap_at_Γ_eV": {"r²SCAN+rVV10": 2.92, "PBE0-D3(BJ)": 4.32}}, "before the top": {"distances_Å": {"M–X": 1.88, "M–Y": 4.08, "Y–H": 1.47, "X–H": 3.53}, "Bader_charges": {"M": 2.1, "X": -1.38, "Y": -0.24, "H": 0.2}, "Y's_neighbours_Å": "H 1.47", "gap_at_Γ_eV": {"r²SCAN+rVV10": 2.94, "PBE0-D3(BJ)": 4.34}}, "top": {"distances_Å": {"M–X": 2.13, "M–Y": 3.29, "Y–H": 1.91, "X–H": 1.28}, "Bader_charges": {"M": 1.82, "X": -1.22, "Y": -0.63, "H": 0.22}, "gap_at_Γ_eV": {"r²SCAN+rVV10": 2.87, "PBE0-D3(BJ)": 4.26}}, "products": {"distances_Å": {"M–X": 3.47, "M–Y": 2.33, "Y–H": 3.03, "X–H": 1.09}, "Bader_charges": {"M": 1.77, "X": -0.73, "Y": -0.68, "H": 0.02}, "Y's_neighbours_Å": "Si 2.33", "gap_at_Γ_eV": {"r²SCAN+rVV10": 2.91, "PBE0-D3(BJ)": 4.3}}, "atoms_about_M_at_the_top_Å": "Si(M) 0.00 0.00 0.00; C -1.19 -0.02 1.39; C 0.78 -1.68 -0.06; H(H) 1.54 1.11 -0.33; C(X) 1.34 1.38 0.91; Si -1.56 0.09 -1.80; H 1.71 -1.58 -0.63; H 0.52 2.05 1.18; H -0.38 2.52 -0.87; Si -0.57 -2.65 -1.04; H 2.16 2.07 0.62; Si 2.15 0.49 2.40; Br(Y) 2.42 0.95 -2.01; H 0.08 1.00 -3.32; H 3.41 -0.09 1.87; H 2.44 -1.73 -2.75; C 2.62 1.89 3.54; H 2.01 2.78 -4.35; H 3.86 3.48 -2.18", "rates": {"25 °C": {"log10_prefactor_per_s": 13.4, "log10_rate_once_there_per_s": -0.6, "log10_rate_at_1_bar_per_s": -3.6, "its_range_over_the_methods": [-9.5, -3.3], "free_energy_of_reaction_eV": -0.1}, "400 °C": {"log10_prefactor_per_s": 13.1, "log10_rate_once_there_per_s": 6.9, "log10_rate_at_1_bar_per_s": 1.5, "its_range_over_the_methods": [-1.1, 1.6], "free_energy_of_reaction_eV": 0.45}, "900 °C": {"log10_prefactor_per_s": 13.0, "log10_rate_once_there_per_s": 9.4, "log10_rate_at_1_bar_per_s": 3.4, "its_range_over_the_methods": [1.9, 3.5], "free_energy_of_reaction_eV": 1.17}}}}, {"cell": 3, "atoms_M_and_X": [35, 81], "chosen_for": "being typical", "outcome": "The path has one saddle.", "over_the_free_gas_and_the_bare_film_eV": {"before the top": {"r²SCAN+rVV10": -0.3, "r²SCAN": 0.04, "rev-vdW-DF2": -0.27, "PBE0-D3(BJ)": -0.36}, "top": {"r²SCAN+rVV10": 2.03, "r²SCAN": 2.38, "rev-vdW-DF2": 1.95, "PBE0-D3(BJ)": 1.9}, "products": {"r²SCAN+rVV10": 1.39, "r²SCAN": 1.73, "rev-vdW-DF2": 1.35, "PBE0-D3(BJ)": 1.21}}, "barrier_eV": {"r²SCAN+rVV10": 2.33, "r²SCAN": 2.34, "rev-vdW-DF2": 2.22, "PBE0-D3(BJ)": 2.27}, "r²SCAN+rVV10": {"zero-point_energies_to_add_eV": {"before the top": 0.05, "top": 0.13, "products": 0.2}, "top's_imaginary_wavenumber_with_the_rest_of_the_film_held_per_cm": 139, "bare_film": {"M's_neighbours_Å": "C 1.88, C 1.91, C 1.91, C 1.93", "X's_neighbours_Å": "H 1.10, H 1.10, Si 1.86, Si 1.88", "angles_at_X_from_M_degrees": [107, 108, 111], "distances_Å": {"M–X": 1.88}, "Bader_charges": {"M": 2.72, "X": -1.46}, "gap_at_Γ_eV": {"r²SCAN+rVV10": 2.92, "PBE0-D3(BJ)": 4.32}}, "before the top": {"distances_Å": {"M–X": 1.88, "M–Y": 4.63, "Y–H": 1.48, "X–H": 3.37}, "Bader_charges": {"M": 2.72, "X": -1.45, "Y": -0.25, "H": 0.2}, "Y's_neighbours_Å": "H 1.48", "gap_at_Γ_eV": {"r²SCAN+rVV10": 2.91, "PBE0-D3(BJ)": 4.31}}, "top": {"distances_Å": {"M–X": 2.99, "M–Y": 2.6, "Y–H": 2.35, "X–H": 1.09}, "Bader_charges": {"M": 2.54, "X": -0.68, "Y": -0.59, "H": -0.14}, "gap_at_Γ_eV": {"r²SCAN+rVV10": 2.38, "PBE0-D3(BJ)": 3.81}}, "products": {"distances_Å": {"M–X": 3.45, "M–Y": 2.27, "Y–H": 2.73, "X–H": 1.08}, "Bader_charges": {"M": 2.67, "X": -0.69, "Y": -0.68, "H": 0.0}, "Y's_neighbours_Å": "Si 2.27", "gap_at_Γ_eV": {"r²SCAN+rVV10": 2.94, "PBE0-D3(BJ)": 4.34}}, "atoms_about_M_at_the_top_Å": "Si(M) 0.00 0.00 0.00; C -0.98 0.96 1.21; C -0.56 -1.82 -0.06; H(H) 1.84 -0.31 -0.44; C 0.01 0.89 -1.71; H -0.68 1.99 1.00; H -2.03 0.82 0.96; H -0.89 1.53 -1.64; H 0.85 1.59 -1.69; Br(Y) 1.87 0.89 1.58; C(X) 2.82 -0.40 -0.90; Si -1.76 -2.03 1.32; H 3.10 0.61 -1.21; H 3.44 -0.71 -0.06; C 1.56 -3.10 -1.25; Si 2.50 -1.69 -2.13; H 3.31 -1.32 1.91; C 1.69 -0.83 -3.63; H 2.86 3.20 0.42; H 5.07 -0.18 -1.42; C 4.11 -2.69 -2.15", "rates": {"25 °C": {"log10_prefactor_per_s": 10.9, "log10_rate_once_there_per_s": -28.4, "log10_rate_at_1_bar_per_s": -31.5, "its_range_over_the_methods": [-37.4, -29.3], "free_energy_of_reaction_eV": 2.04}, "400 °C": {"log10_prefactor_per_s": 11.9, "log10_rate_once_there_per_s": -5.6, "log10_rate_at_1_bar_per_s": -11.0, "its_range_over_the_methods": [-13.6, -10.0], "free_energy_of_reaction_eV": 2.65}, "900 °C": {"log10_prefactor_per_s": 12.1, "log10_rate_once_there_per_s": 2.1, "log10_rate_at_1_bar_per_s": -4.0, "its_range_over_the_methods": [-5.5, -3.4], "free_energy_of_reaction_eV": 3.44}}}, "doubts": ["Some of these results are doubtful; see the notes after them."], "notes_on_the_results": {"doubts": ["The path's stretches weren't all joined by saddles' own descents, so it may have a further hump."]}}], "run_times": ["r²SCAN+rVV10 relaxation of the film alone, in VASP, 3 runs (144 atoms): 176 to 213 s each on 16 vCPUs (AMD EPYC, Intel Xeon).", "a search for the reaction's paths with the learned potential PET-MAD and D3(BJ), 3 runs (146 atoms): 7,607 to 16,083 s each on 8 vCPUs (AMD EPYC).", "r²SCAN+rVV10 search for the saddle and its two sides, in VASP, with the learned potential PET-MAD choosing the steps, 6 runs (146 atoms): 1,672 to 4,889 s each on 16 vCPUs (AMD EPYC, Intel Xeon).", "r²SCAN+rVV10 relaxation of the products, in VASP, with the learned potential PET-MAD choosing the steps, 6 runs (146 atoms): 163 to 311 s each on 16 vCPUs (AMD EPYC).", "r²SCAN+rVV10 relaxation of the film once the gas is taken out, in VASP, with the learned potential PET-MAD choosing the steps, 6 runs (144 atoms): 184 to 327 s each on 16 vCPUs (AMD EPYC, Intel Xeon).", "a search for the molecule's other poses with the learned potential PET-MAD and D3(BJ), 6 runs (146 atoms): 80 to 115 s each on 4 vCPUs (AMD EPYC).", "single points in r²SCAN+rVV10, then rev-vdW-DF2, then r²SCAN, then PBE0-D3(BJ), in VASP, 21 runs (2 to 146 atoms): 338 to 1,577 s each on 16 vCPUs (AMD EPYC, Intel Xeon).", "r²SCAN+rVV10 vibrations of the reacting atoms, by finite differences, in VASP, 24 runs (144 to 146 atoms): 544 to 2,301 s each on 16 vCPUs (AMD EPYC, Intel Xeon).", "r²SCAN+rVV10 single points with no spin, opposed spins and as a triplet, in VASP, 12 runs (146 atoms): 338 to 767 s each on 16 vCPUs (AMD EPYC, Intel Xeon).", "r²SCAN+rVV10 relaxation and vibrations of the free gas, in VASP (2 atoms): 370 s on 16 vCPUs (AMD EPYC)."]}